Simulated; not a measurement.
{"formula": "Sc6SnSe5", "space_group": "C2/m", "property": "band gap", "method": {"name": "HSE06, without phonons or spin–orbit coupling", "program": "dft", "known_error": "In our tests HSE06 closed several narrow gaps, of up to 0.3 eV, and an optical one of 0.75 eV. A zero can also be false where the real crystal has a lower symmetry."}, "notes": ["The calculation keeps the crystal's symmetry, so it could miss a gap that needs orbitals or charges to order, or atoms to pair."], "values": {"band_gap_eV": 0.0, "band_gap_with_spin_orbit_eV": null}, "structure": {"cell": {"a": 6.782, "b": 11.744, "c": 6.785, "beta": 109.39}, "sites": [["Sc", "4i", 0.2549, 0, 0.7479], ["Sc", "8j", 0.2461, 0.3307, 0.7458], ["Sn", "2a", 0, 0, 0], ["Se", "2d", 0, 0.5, 0.5], ["Se", "4g", 0, 0.333, 0], ["Se", "4h", 0, 0.1654, 0.5]], "relaxed_in": "r²SCAN", "starting_structure": "a calculated one from the Alexandria database"}, "ground_state": {"method": "r²SCAN", "program": "dft", "energy_above_hull_meV_per_atom": 47, "band_gap_eV": 0.0, "band_gap_with_spin_orbit_eV": 0.0, "magnetic_order": "none"}, "notes_on_the_results": {"notes": ["HSE06 with spin–orbit coupling wasn't run, since so plain a metal would have no gap with it either."]}, "run_times": {"this_property": ["HSE06 single point with band energies (12 atoms, 63 k-points, bands at 10 k-points): 36 s on 16 vCPUs (AMD EPYC)."]}}